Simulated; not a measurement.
{"subject": "Segregation of Cu in place of Si to the Σ5 (310)[001] symmetric tilt boundary of NiSi2 (fluorite)", "series": ["Guests in place of Si at the Σ5 (310)[001] symmetric tilt boundary of NiSi2 (fluorite), in which the guest changes", "Cu in place of Si at the grain boundaries of NiSi2 (fluorite), in which the boundary changes"], "method": "Plane-wave PAW r²SCAN, at a cutoff of 480 eV, with no spin–orbit coupling, zero-point energy or entropy. The periodic cell has 168 sites and one guest for every 0.92 nm² of the boundary, 10.1 Å from its images. Its size is fixed, and its second boundary, whose atoms are held, is 12.3 Å away. The learned potential PET-MAD proposed forms at the boundary from 91 starts. r²SCAN relaxed 10 of those forms, mostly the likeliest to be lowest. The perfect crystal, in a cell of 96 sites, was searched likewise. Throughout, the perfect crystal included, the guest replaces one Si atom. It may prefer another sort of site, which isn't compared here. A guest beside a vacancy wasn't tried, and a large one may lie lower there. Relaxations ran to 0.015 eV/Å, looser than the program's default, on 4 k-points with a Gaussian smearing of 0.25 eV. Each energy is a single point on 28 k-points, at a smearing of 0.15 eV, with a search for lower electronic states, extrapolated to no smearing. In those the program solves a few k-points and interpolates to the rest, which isn't its default, and the search's trials take a coarser mesh. The other cells' meshes are about as dense. The other methods are such single points on r²SCAN's lowest structures, scaled to their own volume of NiSi2: PBEsol (360 eV, lengths × 1.0007) and RPBE (360 eV, lengths × 1.0174). Neighbours are an element's atoms up to 1.25 times as far as its nearest. A segregation energy is a form's energy less that of the guest's lowest form in the perfect crystal, so a negative one means that the boundary binds it. Whether the guest would dissolve or precipitate isn't tested.", "known_errors": "In our tests on 6 cases in conducting compounds, twice the area moved the lowest segregation energy by 0.03 eV on average (3% of the mean size, and at most 0.05 eV), and the change in the work of separation by 0.02 eV on average (2% of the mean size, and at most 0.03 eV). Harder searches on other potentials found a form over 0.05 eV lower, in the bulk or at the boundary, in 1 of 20 random cases, and on the faces in 1 of 20. The wider cells were of NiAl, RuAl and TiN, the searches were in those, ZrN and TaN, and neither had a silicide or an antisite. ", "lab_check": "Too few measurements could be compared to pass or fail our segregation energies in conducting compounds. Against the only one, a loosely measured free energy in NiAl, r²SCAN bound the guest too strongly, by 438% of the measured size.", "clean_boundary": {"method": "r²SCAN", "crystal": "fluorite", "sigma": 5, "disorientation_deg": 36.87, "energy_J_m2": 0.841, "excess_volume_A": 0.36, "roomiest_hole_radius_A": 2.58, "roomiest_hole_radius_in_the_bulk_A": 2.33, "repeat_in_coincidence_cells": 1, "found_by": "A search of 4,698 trials on interatomic potentials, ranked by the learned PET-MAD, varied the grains' slide, the boundary's number of atoms and its repeat, at the crystal's composition. r²SCAN relaxed the lowest candidates, and this is the lowest of those that ended soundly, or the simplest that ties with it."}, "in_the_perfect_crystal": [{"form": "in place of Si", "r²SCAN": {"site_without_the_guest": {"neighbours": "4 Ni at a mean 2.33 Å and 6 Si at a mean 2.69 Å", "Voronoi_volume_A3": 14.0}, "guest_to_neighbours_A": {"Ni": [2.46, 2.46, 2.46, 2.46], "Si": [2.6, 2.6, 2.6, 2.6, 2.6, 2.61]}, "guest_Voronoi_volume_A3": 13.9, "largest_move_of_the_host_A": 0.13, "guest_Bader_charge_e": 0.08}}], "at_the_boundary": [{"form": "in place of Si, 1.8 Å from the plane", "such_places_per_nm2": 2.18, "r²SCAN": {"site_without_the_guest": {"neighbours": "3 Ni at a mean 2.31 Å and 6 Si at a mean 2.65 Å", "Voronoi_volume_A3": 14.9}, "guest_to_neighbours_A": {"Si": [2.43, 2.51, 2.53, 2.53, 2.65, 2.68], "Ni": [2.45, 2.46, 2.48]}, "guest_Voronoi_volume_A3": 14.6, "largest_move_of_the_host_A": 0.17, "guest_Bader_charge_e": 0.05, "segregation_energy_eV": 0.4}}, {"form": "in place of Si, 2.1 Å from the plane", "such_places_per_nm2": 2.18, "r²SCAN": {"site_without_the_guest": {"neighbours": "3 Ni at a mean 2.27 Å and 6 Si at a mean 2.63 Å", "Voronoi_volume_A3": 14.0}, "guest_to_neighbours_A": {"Si": [2.29, 2.48, 2.49, 2.55, 2.71, 2.85], "Ni": [2.39, 2.48, 2.53]}, "guest_Voronoi_volume_A3": 14.1, "largest_move_of_the_host_A": 0.27, "guest_Bader_charge_e": -0.03, "segregation_energy_eV": 0.4}}, {"form": "in place of Si, 1.2 Å from the plane", "such_places_per_nm2": 2.18, "r²SCAN": {"site_without_the_guest": {"neighbours": "3 Ni at a mean 2.33 Å and 6 Si at a mean 2.72 Å", "Voronoi_volume_A3": 16.0}, "guest_off_that_site_A": 0.36, "guest_to_neighbours_A": {"Si": [2.44, 2.53, 2.58, 2.61, 2.77, 2.86], "Ni": [2.49, 2.55, 2.6, 2.98]}, "guest_Voronoi_volume_A3": 15.8, "largest_move_of_the_host_A": 0.33, "guest_Bader_charge_e": 0.1, "segregation_energy_eV": 0.42}}, {"form": "in place of Si, 2.6 Å from the plane", "such_places_per_nm2": 2.18, "r²SCAN": {"site_without_the_guest": {"neighbours": "4 Ni at a mean 2.42 Å and 6 Si at a mean 2.81 Å", "Voronoi_volume_A3": 16.0}, "guest_to_neighbours_A": {"Ni": [2.5, 2.52, 2.57, 2.66], "Si": [2.51, 2.58, 2.59, 2.67, 2.69]}, "guest_Voronoi_volume_A3": 15.9, "largest_move_of_the_host_A": 0.17, "guest_Bader_charge_e": 0.12, "segregation_energy_eV": 0.6}}, {"form": "in place of Si, 2.6 Å from the plane", "such_places_per_nm2": 2.18, "r²SCAN": {"site_without_the_guest": {"neighbours": "4 Ni at a mean 2.40 Å and 6 Si at a mean 2.82 Å", "Voronoi_volume_A3": 15.8}, "guest_to_neighbours_A": {"Si": [2.5, 2.55, 2.59, 2.69, 2.7], "Ni": [2.5, 2.53, 2.56, 2.6]}, "guest_Voronoi_volume_A3": 15.7, "largest_move_of_the_host_A": 0.18, "guest_Bader_charge_e": 0.12, "segregation_energy_eV": 0.61}}, {"form": "in place of Si, 2.7 Å from the plane", "such_places_per_nm2": 2.18, "r²SCAN": {"site_without_the_guest": {"neighbours": "4 Ni at a mean 2.33 Å and 6 Si at a mean 2.69 Å", "Voronoi_volume_A3": 13.9}, "guest_to_neighbours_A": {"Ni": [2.44, 2.46, 2.47, 2.48], "Si": [2.51, 2.54, 2.55, 2.61, 2.68, 2.72]}, "guest_Voronoi_volume_A3": 13.9, "largest_move_of_the_host_A": 0.19, "guest_Bader_charge_e": 0.08, "segregation_energy_eV": 0.65}}, {"form": "in place of Si, 3.6 Å from the plane (the tightest site)", "such_places_per_nm2": 2.18, "r²SCAN": {"site_without_the_guest": {"neighbours": "4 Ni at a mean 2.30 Å and 6 Si at a mean 2.69 Å", "Voronoi_volume_A3": 13.7}, "guest_to_neighbours_A": {"Ni": [2.39, 2.44, 2.44, 2.44], "Si": [2.5, 2.53, 2.62, 2.63, 2.66, 2.66]}, "guest_Voronoi_volume_A3": 13.7, "largest_move_of_the_host_A": 0.16, "guest_Bader_charge_e": 0.08, "segregation_energy_eV": 0.74}}, {"form": "in place of Si, on the plane (the roomiest site)", "such_places_per_nm2": 2.18, "r²SCAN": {"site_without_the_guest": {"neighbours": "1 Ni at a mean 2.19 Å and 4 Si at a mean 2.41 Å", "Voronoi_volume_A3": 16.1}, "guest_to_neighbours_A": {"Si": [2.31, 2.32, 2.34, 2.34], "Ni": [2.36]}, "guest_Voronoi_volume_A3": 15.2, "largest_move_of_the_host_A": 0.14, "guest_Bader_charge_e": -0.25, "segregation_energy_eV": 1.01}}], "lowest_form": {"segregation_energy_eV": {"r²SCAN": 0.4, "PBEsol": 0.32, "RPBE": 0.25}, "agreement": "The methods agree on the sign. In r²SCAN, PBEsol and RPBE the guest prefers the bulk. They span 0.15 eV, or 38% of the largest."}, "cohesion": {"method": "The cell is parted at the weakest cut that was found for the clean boundary (others may be as weak) by 13 Å of vacuum, with a dipole correction, and relaxed. The change in the work of separation is the guest's energy on the faces less that in its lowest form at the boundary (Rice and Wang's measure), so a positive one strengthens it and a negative one embrittles it. This is ideal brittle parting, with no plasticity, and it matters only as far as the guest gathers there. r²SCAN relaxed 5 of the potential's forms on the faces.", "lab_check": "Too few measurements could be compared to pass or fail our changes to cohesion in conducting compounds. r²SCAN had the right sign for 0 of 2 guests that mechanical tests find to strengthen NiAl's boundaries, or for 2 of 2 with the guest left where the cut finds it. No other compound was checked.", "doubts": ["Some of these results are doubtful; see the notes after them."], "with_the_guest_in_its_lowest_form_on_or_just_under_either_face": {"form": "1.6 Å beneath the outermost plane of a face that ends in Si, though open to the vacuum, with one Si site left empty 2.6 Å away", "r²SCAN": {"site_without_the_guest": {"neighbours": "3 Si at a mean 2.38 Å and 1 Ni at a mean 2.59 Å"}, "guest_off_that_site_A": 2.57, "guest_to_neighbours_A": {"Si": [2.32, 2.34, 2.47, 2.55], "Ni": [2.48, 2.48]}, "largest_move_of_the_host_A": 1.0, "guest_Bader_charge_e": -0.08, "change_in_work_function_eV": 0.03}, "at_this_coverage": {"r²SCAN": {"J_m2": -0.04, "percent_of_the_clean_work": -1.8}}}, "with_the_guest_left_where_that_cut_finds_it": {"form": "1.2 Å beneath the outermost plane of a face that ends in Si, though open to the vacuum, with one Si site left empty on the other face", "r²SCAN": {"site_without_the_guest": {"neighbours": "3 Ni at a mean 2.31 Å and 4 Si at a mean 2.67 Å"}, "guest_to_neighbours_A": {"Si": [2.33, 2.34, 2.36, 2.37], "Ni": [2.98, 3.41, 3.46]}, "largest_move_of_the_host_A": 1.37, "guest_Bader_charge_e": -0.1, "change_in_work_function_eV": -0.06, "segregation_energy_eV": 1.3}, "change_in_work_of_separation_eV_per_guest": {"r²SCAN": 0.9, "PBEsol": 0.64, "RPBE": 0.61}, "at_this_coverage": {"r²SCAN": {"J_m2": 0.16, "percent_of_the_clean_work": 6.6}}, "agreement": "The methods agree on the sign. In r²SCAN, PBEsol and RPBE it raises the work of this parting, which isn't the easiest. They span 0.29 eV, or 32% of the largest."}, "notes_on_the_results": {"doubts": ["A form that counts on the faces moves three or more of the host's atoms by over 0.6 Å in this narrow cell, so its energy may depend on the coverage. ", "So its faces are metastable, and the value of a guest that disturbs them is unsure by up to about 0.9 eV."]}}, "structure": {"about": "The lowest form at the boundary, relaxed in r²SCAN, in Å, from the guest outwards. The boundary is normal to z.", "cell": [[5.386, 8.516, 0.0], [-5.386, 8.516, 0.0], [0.0, 0.0, 24.56]], "atoms": "Cu 0.00 0.00 0.00; Si -1.46 -0.86 1.74; Ni 1.30 1.80 1.03; Ni -1.40 1.02 -1.75; Ni 1.52 -1.73 -0.92; Si 0.16 -2.35 0.85; Si 2.53 0.13 0.02; Si 0.04 -0.73 -2.42; Si 0.07 2.53 -0.79; Si -2.68 0.16 -0.01; Si 0.08 1.43 2.97; Si 0.08 -3.28 -1.74; Si -2.63 -0.75 -2.51; Si 0.06 1.83 -3.31; Si 2.78 -0.77 -2.52; Si -2.67 2.69 -0.65; Si 2.74 2.68 -0.59; Si 2.64 -2.71 0.95; Si -0.09 3.57 1.65; Si -2.75 -2.69 1.03; Ni -1.44 -0.10 3.81; Si 2.56 1.60 2.97; Ni -1.20 -4.07 -0.10; Si 3.90 -0.85 1.74; Ni -3.96 -1.62 -0.85; Ni 1.23 -3.10 2.83; Si -2.84 1.58 2.94; Ni 1.40 0.12 -4.15; Ni -1.29 -2.42 -3.43; Ni 4.07 0.94 -1.64; Si -2.60 -3.28 -1.69; Ni 1.45 3.50 -2.48; Ni -1.18 4.39 -0.11; Ni -4.16 1.72 0.97; Si 2.75 1.82 -3.30; Si -2.66 1.83 -3.37; Si 2.82 -3.34 -1.74; Ni -2.60 3.55 1.68; Si -0.07 -1.92 4.46; Ni 2.88 3.58 1.74; Si 0.02 -4.87 1.61; Si 0.07 -1.56 -5.07; Si -5.34 0.05 0.04; Ni 3.96 -0.09 3.80; Si 0.10 5.22 -1.73; Si 2.56 -1.92 4.49; Ni 1.24 2.27 4.87; Si -0.09 3.91 3.99; Si -0.12 0.57 5.56; Si -2.84 -1.92 4.50; Ni 1.42 -5.02 -2.52; Ni -4.01 0.10 -4.18; Ni -1.27 2.70 -5.02; Si 0.08 -4.12 -4.21; Si 0.04 0.97 -5.84; Si 0.05 -5.87 -0.83; Si -2.64 -1.57 -5.10; Si 2.75 -1.57 -5.09; Si -0.10 -4.58 3.96; Si 0.11 4.37 -4.21; Si 0.12 6.06 0.89; Si 2.58 3.96 3.91; Si 2.61 0.57 5.53; Si -2.78 3.94 3.89; Si -2.78 0.58 5.54; Ni 1.18 5.42 2.86; Si -2.61 0.99 -5.80; Si -2.64 -4.13 -4.20; Si 2.77 0.99 -5.80; Si 2.75 -4.13 -4.22; Ni 1.25 -1.13 6.35; Ni -1.44 -3.64 5.52; Ni 1.40 -3.23 -5.92; Ni -1.28 -0.73 -6.77; Ni -1.25 6.08 -3.45; Si -0.12 3.16 6.48; Si 0.05 -6.71 -3.31; Ni -1.45 4.87 5.52; Ni -1.47 1.46 7.28; Si 0.05 3.57 -6.75; Si 2.61 3.18 6.44; Si 0.06 -7.05 2.98; Ni -4.14 -1.13 6.36; Si -2.78 3.18 6.43; Si -0.09 -2.80 7.18; Ni 1.41 1.86 -7.41; Ni -1.27 -5.83 -4.99; Ni 4.09 -0.73 -6.78; Si -0.07 6.60 4.49; Ni 1.23 -6.23 4.85; Si -2.62 3.58 -6.72; Si -0.09 -0.24 8.05; Ni 1.42 5.27 -5.93; Si 2.77 3.57 -6.71; Si 2.59 -2.80 7.18; Si 0.04 7.76 -2.50; Si 0.10 -2.44 -7.78; Si -2.80 -2.79 7.18; Si 0.04 -4.94 -6.73; Ni 3.92 1.46 7.28; Si 0.06 0.20 -8.39; Si -0.12 -5.36 6.47; Si 2.56 -0.24 8.06; Si -2.82 -0.24 8.07; Si -2.66 -2.45 -7.79; Ni -3.98 1.87 -7.40; Si 2.72 -2.45 -7.79; Si 0.07 6.93 -5.12; Si -2.67 0.22 -8.28; Si 2.72 0.22 -8.29; Ni 1.26 4.04 8.12; Ni -1.44 -1.94 8.85; Si -0.09 5.72 7.18; Si -0.10 2.33 8.96; Ni 1.26 -4.48 8.12; Si 0.02 -7.55 -5.85; Ni -1.30 4.24 -8.48; Ni -1.30 -4.28 -8.48; Si 2.60 2.33 8.96; Ni 1.46 -1.27 -9.45; Si 0.12 2.56 -9.33; Si -2.79 2.33 8.97; Si -0.11 -7.94 5.56; Si 0.10 6.07 -7.78; Ni 1.21 0.64 9.77; Ni 3.94 -1.94 8.85; Si 2.58 2.70 -9.26; Si -2.80 2.70 -9.26; Ni -3.93 -1.27 -9.45; Si -0.10 -3.60 9.76; Ni -0.13 0.61 -10.60; Si -0.12 -1.08 10.57; Ni -4.17 0.64 9.78; Si 2.62 -3.61 9.77; Si -2.77 -3.61 9.77; Si -0.10 -6.19 8.96; Si 2.57 -1.08 10.54; Si -0.10 4.91 9.76; Si -2.62 0.59 -10.62; Si -2.81 -1.08 10.54; Si 2.77 0.59 -10.62; Si 0.12 -5.96 -9.33; Si -1.24 -3.49 -10.52; Ni -1.41 3.20 10.63; Si 0.03 -1.65 -11.31; Si -0.09 8.28 8.06; Ni 1.45 2.43 -11.30; Si -1.24 5.02 -10.52; Si -0.06 1.47 11.66; Ni 1.24 -2.74 11.41; Si 0.06 -8.31 -8.40; Si 2.54 -1.92 -11.39; Si 2.60 1.51 11.45; Si -2.79 1.51 11.45; Si -2.85 -1.92 -11.39; Ni -1.41 -5.31 10.62; Ni -1.52 -0.27 12.17; Ni 3.87 -0.27 12.17; Ni 1.24 5.78 11.41; Si 0.02 4.00 -12.26; Ni 1.45 -6.08 -11.30; Si -0.12 7.43 10.57; Si 0.02 -4.51 -12.26; Si 2.63 4.10 -12.25; Si -2.76 4.10 -12.25; Si 0.03 6.86 -11.31; Ni -0.13 -7.91 -10.60; Si -0.06 -7.05 11.66"}, "run_times": ["relaxations with the learned potential PET-MAD, which propose the guest's sites, 3 runs (96 to 168 atoms): 94 to 557 s each on 16 vCPUs (AMD EPYC).", "r²SCAN relaxation, 14 runs (96 to 168 atoms): 52 to 1,276 s each on 8 vCPUs (AMD EPYC, Intel Xeon).", "r²SCAN single point, with a search for lower electronic states, in the DFT code, 2 runs (96 atoms): 406 to 416 s each on 8 vCPUs (AMD EPYC).", "PBEsol stresses of the perfect crystal, for its lattice, in the DFT code (3 atoms): 6 s on 16 vCPUs (AMD EPYC).", "PBEsol single point, with a search for lower electronic states, in the DFT code, 2 runs (96 atoms): 127 to 155 s each on 8 vCPUs (AMD EPYC).", "RPBE stresses of the perfect crystal, for its lattice, in the DFT code (3 atoms): 6 s on 16 vCPUs (AMD EPYC).", "RPBE single point, with a search for lower electronic states, in the DFT code, 2 runs (96 atoms): 200 to 210 s each on 8 vCPUs (AMD EPYC, Intel Xeon).", "r²SCAN single point, with a search for lower electronic states, in the DFT code, 3 runs (168 atoms): 38 to 53 s each on one H100.", "r²SCAN single point, with a search for lower electronic states, in the DFT code, 8 runs (168 atoms): 650 to 2,919 s each on 16 vCPUs (AMD EPYC, Intel Xeon).", "PBEsol single point, with a search for lower electronic states, in the DFT code, 3 runs (168 atoms): 20 to 26 s each on one H100.", "PBEsol single point, with a search for lower electronic states, in the DFT code, 2 runs (168 atoms): 21 to 25 s each on one H200.", "RPBE single point, with a search for lower electronic states, in the DFT code, 3 runs (168 atoms): 23 to 30 s each on one H100.", "RPBE single point, with a search for lower electronic states, in the DFT code, 2 runs (168 atoms): 23 s each on one H200.", "r²SCAN relaxation (168 atoms): 20 s on one H200.", "r²SCAN relaxation, 9 runs (168 atoms): 12 to 21 s each on one H100.", "r²SCAN single point, with a search for lower electronic states, in the DFT code (168 atoms): 51 s on one H200."]}